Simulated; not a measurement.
{"formula": "Rb3Y2ScTe6", "space_group": "C2/m", "property": "effective masses", "method": {"name": "r²SCAN+rVV10 without spin–orbit coupling or phonons, as the bare bands' conductivity masses, averaged over each edge's carriers at 300 K", "program": "The DFT code and BoltzTraP2 26.3.1", "known_error": "In our tests against HSE06 with spin–orbit coupling, r²SCAN's mean masses were 8% off for the electrons of 12 semiconductors and 13% off for the holes of nine, which were mostly too light."}, "notes": ["A carrier's mass is the harmonic mean over directions.", "The distance to the next band is the least at one k-point, among the states within 0.1 eV of the edge.", "Spin–orbit coupling on its heavy atoms can change the masses markedly.", "Coordinates of k are in the reciprocal axes of the conventional cell.", "The remaining notes are on the crystal's structure and ground state.", "The gap in r²SCAN+rVV10 is typically 20 to 30% too narrow, by our tests.", "With spin–orbit coupling a gap in r²SCAN+rVV10 is usually too narrow, so it needn't be nearer the real one than the gap without."], "values": {"electron_mass_mₑ": 0.61, "electron_masses_by_direction_mₑ": {"at 2° from the normal to the ab plane": 0.92, "across that direction": 0.52}, "electron_density_of_states_mass_mₑ": 1.6, "effective_density_of_conduction_states_at_300_K_per_cm3": 4.9e+19, "conduction_bottom_at": "zone-boundary point k = (0, 1, 0)", "distance_to_the_next_conduction_band_eV": 0.16, "hole_mass_mₑ": 0.51, "hole_masses_by_direction_mₑ": {"along a": 0.36, "along b": 0.37, "normal to the ab plane": 2.8}, "hole_density_of_states_mass_mₑ": 1.0, "effective_density_of_valence_states_at_300_K_per_cm3": 2.6e+19, "valence_top_at": "Γ", "distance_to_the_next_valence_band_eV": 0.0}, "structure": {"cell": {"a": 7.671, "b": 13.286, "c": 8.799, "beta": 106.91}, "sites": [["Rb", "2a", 0, 0, 0], ["Rb", "4g", 0, 0.3294, 0], ["Y", "4h", 0, 0.1662, 0.5], ["Sc", "2d", 0, 0.5, 0.5], ["Te", "4i", 0.2446, 0, 0.6996], ["Te", "8j", 0.2269, 0.3389, 0.6978]], "relaxed_in": "r²SCAN+rVV10", "starting_structure": "a calculated one from the Alexandria database"}, "ground_state": {"method": "r²SCAN+rVV10", "program": "dft", "energy_above_hull_meV_per_atom": 5, "magnetic_order": "none"}, "notes_on_the_results": {"notes": ["Two bands meet at the valence top, to within 5 meV."]}, "run_times": {"this_property": ["r²SCAN+rVV10 single point with band energies, 6 runs (12 atoms, 3×3×3 k-mesh): from 13 s (bands at 52 k-points) to 44 s (bands at 320 k-points) on 16 vCPUs, summing to 2.5 min.", "BoltzTraP2, band interpolation and Boltzmann transport (12 atoms, 6 bands, 664 irreducible k-points): 39 s on 4 vCPUs (AMD EPYC).", "Together these used 43 vCPU-minutes."]}}